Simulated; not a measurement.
{"step": "Al(CH3CH(CH2)CH3)2(acac)* → Al(CH3CH(CH2)CH3)2* + acac*", "abbreviations": {"CH3CH(CH2)CH3": "isobutyl, C4H9", "acac": "acetylacetonate, C5H7O2"}, "face": "NiAl(110)", "about": "Part of a network of reactions for the thermal atomic layer deposition of NiAl on itself. The slab was cut from the crystal at rev-vdW-DF2's lattice (a = 2.881 Å), and is 6.2 Å thick, with its lowest 50% of atoms held and Al and Ni outermost. In rev-vdW-DF2 it had the lowest surface energy of 8 endings of 5 low-index faces that aren't polar, each in its smallest cell, at chemical potentials midway between those of the film's equilibria with its two neighbouring solids. In rev-vdW-DF2's tests of this slab with Cl, CO and an adatom, a finer k-mesh than the energies' moved an energy of adsorption by up to 0.02 eV (1.2%), a wider cell (where the site was the same) by 0.01 eV (1.1%), and more held layers by 0.04 eV (2.9%), where the percentages are of those energies' mean size.", "method": "Plane-wave PAW DFT in our DFT code. rev-vdW-DF2 made the structures and vibrations, from starts that learned potentials proposed, and r²SCAN+rVV10, optB88-vdW and RPBE are single points on those structures. optB88-vdW is close kin to rev-vdW-DF2, so their agreement shows little, and RPBE has no dispersion, so it binds large fragments too weakly. A star marks what is adsorbed. Each fragment is alone in its cell on a clean face, where a film that grows is crowded and rough. Energies are electronic, with no zero-point energy unless they say so. The slab is Al56Ni56, with its lowest 56 atoms held, in a cell of 1.64 nm² by 27.5 Å, with a dipole correction. Its k-mesh is 2×2 shifted for structures and 3×3 for energies, which are extrapolated from a Gaussian smearing of 0.2 eV. Each energy had a search for lower electronic states. rev-vdW-DF2's also tested for a magnet, and the other methods have spin only where it found one. Wavenumbers are with the slab held still, so by the reduced mass the stretch of a bond to one of its atoms is too low, by up to about half where that atom is much the lighter. Reactants and products are each at their lowest found, and apart, from runs that aren't among those timed here. Free molecules and solids were relaxed in rev-vdW-DF2 too, in cells and meshes of their own, and each method has one cutoff for them and the slab. Atoms count as bonded within 1.22 times the sum of their covalent radii plus 0.1 Å, and hollows of different stacking aren't told apart.", "search": "The learned potential PET-MAD began 32 scans, and refined the lowest. Another learned potential climbed from 32 copies of the lowest tops. DFT tried 3 of the lowest paths, and a lower one may exist. Moves between sites and conformers are taken to be faster than the step. One calculator jumped between all these structures, which is the likely cause of any warning on its trajectory's energy.", "known_errors": ["Against 15 barriers of small molecules on Ru, Rh, Ir and NiAl, derived from measurements (three are those of functionals that match molecular beams, one of them RPBE), the mean absolute error was 0.41 eV (46% of the mean size) in rev-vdW-DF2, 0.50 (55%) in r²SCAN+rVV10, 0.35 (39%) in optB88-vdW and 0.16 (18%) in RPBE. On average rev-vdW-DF2 put the 7 from the gas 0.56 eV (77%) too low, the 5 splittings on the surface 0.29 eV (31%) too low and the 3 recombinations 0.28 eV (22%) too high. In rev-vdW-DF2, 29 differences between them of over 0.2 eV (0.87 on average) were 58% off, and 86% had the right sign. So rev-vdW-DF2 missed our pass mark (0.2 eV and 25%, with differences under 50% off and 85% right in sign). RPBE met it. Trends between faces are barely tested. No measured case had a halogen, a precursor or a large ligand, or was on Mo or a silicide.", "In all 26 whole reactions that were checked against tabulated enthalpies (of metal halides, carbonyls and RuO₄), all four methods put the way from the gaseous precursor to the film too far uphill, by a mean 1.6 to 1.9 eV a molecule (47% to 57% of the mean size). Their spread doesn't show this error, and how it's shared among the steps is unknown.", "A random 162 steps were searched again on PET-MAD alone, about three times as hard and from another seed. In rev-vdW-DF2 its top was over 0.1 eV lower (about 14% of a typical barrier) in 24, and that much higher in 11. Only 10 of the lower ones were converged saddles that lead to the products, and those were at most 0.5 eV lower.", "As a test of the program alone, VASP made r²SCAN+rVV10 single points on the same structures for 1099 steps of smaller fragments without spin. Its barriers differed from our DFT code's by a mean 0.004 eV (0.6% of their mean size), and by at most 0.03."], "outcome": "On the lowest proposed path DFT couldn't converge this step's saddle, so the barrier is only an estimate, which may be too high or too low. The top is no stationary point: DFT relaxed it with its reacting coordinates held where PET-MAD's path was highest, and with springs on any other bond within the adsorbate that was about to part. An earlier saddle, 0.04 eV lower in rev-vdW-DF2, changes how the reactants are bound, and this top is from a further search that began beyond it. Its distances from the slab were held too, as a first relaxation slid away from that point or was otherwise unsound. ", "reaction_energy_eV": {"rev-vdW-DF2": 0.37, "r²SCAN+rVV10": 0.52, "optB88-vdW": 0.33, "RPBE": -0.4, "range": "0.92 eV, 227% of their mean size (0.19 eV without RPBE)", "signs": "differ, but only by RPBE's"}, "in_rev-vdW-DF2": {"apart": {"Al(CH3CH(CH2)CH3)2(acac)*": "C to 1 Ni (×2); O to 1 Al (×2); C to 1 Al and 1 Ni", "Al(CH3CH(CH2)CH3)2*": "Al to 2 Al and 2 Ni", "acac*": "O to 1 Al (×2)"}, "at_the_top": {"bonds_to_the_slab_Å": {"Al1–Ni(s)": [2.34], "Al1–Al(s)": [3.1], "O33–Al(s)": [1.91], "O41–Al(s)": [1.89], "O41–Ni(s)": [2.08]}, "own_bonds_Å": {"Al1–C2": 2.0, "C2–C5": 1.54, "C5–C7": 1.53, "C5–C11": 1.53, "Al1–C15": 2.01, "C15–C18": 1.54, "C18–C20": 1.53, "C18–C24": 1.53, "C28–C32": 1.49, "C32–O33": 1.32, "C32–C34": 1.39, "C34–C36": 1.4, "C36–C37": 1.48, "C36–O41": 1.31}, "bader_charge_e": -0.56, "bader_charges_e": {"Al1": 2.04, "C2": -0.67, "C5": 0.09, "C7": 0.02, "C11": 0.02, "C15": -0.66, "C18": 0.07, "C20": 0.01, "C24": 0.02, "C28": 0.01, "C32": 0.65, "O33": -1.32, "C34": -0.02, "C36": 0.66, "C37": 0.01, "O41": -1.31}, "work_function_eV": {"clean": 4.87, "with_it": 4.01}, "d_band_centre_of_the_bonded_atoms_when_clean_eV": -1.54, "largest_move_of_a_slab_atom_Å": 0.29, "wavenumbers_cm-1": "60i 30 38 44 51 59 70 75 75 94 102 115 119 131 146 166 171 181 187 202 207 217 225 233 238 265 276 284 327 339 378 383 413 414 416 439 483 542 562 591 604 628 658 664 786 796 814 891 897 919 928 930 931 936 939 976 987 997 1000 1002 1006 1035 1052 1141 1144 1148 1155 1158 1175 1189 1273 1278 1287 1293 1296 1305 1338 1343 1345 1348 1358 1362 1371 1374 1388 1402 1405 1414 1417 1429 1433 1438 1441 1442 1450 1455 1457 1523 2668 2841 2860 2864 2868 2885 2897 2903 2904 2915 2923 2928 2963 2966 2975 2977 2983 2988 2988 2991 3002 3024 3045 3048 3116", "structure_Å": "Al1 0.00 0.00 2.12; C2 -1.66 0.49 3.12; H3 -2.15 1.31 2.55; H4 -2.33 -0.38 2.94; C5 -1.70 0.84 4.62; H6 -0.95 1.63 4.82; C7 -1.37 -0.37 5.50; H8 -0.36 -0.76 5.30; H9 -1.44 -0.12 6.56; H10 -2.08 -1.19 5.30; C11 -3.08 1.40 5.00; H12 -3.86 0.63 4.84; H13 -3.34 2.27 4.40; H14 -3.12 1.69 6.07; C15 1.58 -0.73 3.12; H16 2.50 -0.22 2.75; H17 1.49 -0.41 4.18; C18 1.82 -2.25 3.08; H19 2.02 -2.53 2.02; C20 0.60 -3.05 3.54; H21 0.76 -4.13 3.39; H22 -0.31 -2.79 2.97; H23 0.39 -2.87 4.60; C24 3.07 -2.64 3.87; H25 2.95 -2.39 4.94; H26 3.96 -2.11 3.49; H27 3.27 -3.73 3.79; C28 2.71 2.96 3.60; H29 3.52 3.34 2.95; H30 2.93 1.90 3.79; H31 2.71 3.51 4.55; C32 1.42 3.08 2.87; O33 1.33 2.40 1.75; C34 0.35 3.85 3.34; H35 0.44 4.34 4.31; C36 -0.87 3.97 2.66; C37 -2.02 4.73 3.21; H38 -1.91 4.91 4.29; H39 -2.96 4.20 3.00; H40 -2.09 5.70 2.69; O41 -1.03 3.47 1.46; Al(s) 0.09 -2.18 -0.08; Ni(s) 0.02 0.26 -0.20; Al(s) 0.20 2.72 0.24; Ni(s) -2.36 3.70 -0.13"}}, "notes": ["Whatever has over nine atoms other than H is in a wider cell than the rest. Each energy is taken against its own cell's clean slab.", "Another path has a saddle in rev-vdW-DF2, at +0.06 eV from this top.", "In RPBE the reactant lies above the free molecule at this structure, so that method's rates here mean little.", "No barrier was sought between the gas and its adsorbed state."], "run_times": ["a search for a fragment's poses with the learned potential PET-MAD (153 atoms): 1,242 s on 16 vCPUs (AMD EPYC).", "a search for a step's saddles with the learned potential PET-MAD, 2 runs (153 atoms): 3,221 to 4,792 s each on 16 vCPUs (Intel Xeon).", "rev-vdW-DF2 search for a saddle and its ends in our DFT code, with the learned potential PET-MAD choosing the steps, 3 runs (153 atoms): 5,946 to 10,984 s each on 16 vCPUs (AMD EPYC, Intel Xeon).", "rev-vdW-DF2 relaxation of a slab in our DFT code (112 atoms): 39 s on 16 vCPUs (AMD EPYC).", "rev-vdW-DF2 single point on a slab in our DFT code, with a search for lower electronic states, 2 runs (112 atoms): 33 to 406 s each on 16 vCPUs (AMD EPYC).", "r²SCAN+rVV10 single point on a slab in our DFT code, with a search for lower electronic states, 2 runs (112 to 153 atoms): 213 to 310 s each on 16 vCPUs (AMD EPYC).", "optB88-vdW single point on a slab in our DFT code, with a search for lower electronic states, 2 runs (112 to 153 atoms): 73 to 129 s each on 16 vCPUs (AMD EPYC, Intel Xeon).", "RPBE single point on a slab in our DFT code, with a search for lower electronic states, 2 runs (112 to 153 atoms): 48 to 103 s each on 16 vCPUs (AMD EPYC, Intel Xeon).", "searches for saddles and their ends with a learned potential, and not DFT (153 atoms): 39 s on one shared H100.", "rev-vdW-DF2 relaxation of a held top in our DFT code, with the learned potential PET-MAD choosing the steps (153 atoms): 103 s on 16 vCPUs (AMD EPYC).", "a run of our DFT code that needed more memory (153 atoms): 975 s on 16 vCPUs (AMD EPYC).", "rev-vdW-DF2 single point on a slab in our DFT code, with a search for lower electronic states (153 atoms): 285 s on 32 vCPUs (Intel Xeon).", "rev-vdW-DF2 force constants of an adsorbate by finite differences in our DFT code, 7 runs (153 atoms): 815 to 2,238 s each on 16 vCPUs (AMD EPYC, Intel Xeon)."]}